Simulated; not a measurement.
{"formula": "Cu5In", "space_group": "C2/m", "property": "relaxed structure and formation energy", "method": {"name": "r²SCAN", "program": "dft", "known_error": "On alloys and other crystals with few anions or none in our tests, it missed measured formation enthalpies by 0.05 eV per atom and volumes by 1.5% on average. Its competing phases and elements may have used any of our builds. Put on one zero, their energies agreed within 0.13 meV per atom in nine of ten, but about one magnetic run in fifty ended in another state."}, "notes": ["A learned potential took the relaxation's first steps, and DFT finished it. No distortion of lower symmetry was looked for, except any that an order of spins or orbitals brings, so the crystal may be unstable against one.", "The hull is built from a list of measured and predicted phases of these elements, in the same method. Most of those were relaxed by a learned potential and then loosely by DFT, which in a few left the potential's cell as it was.", "In our tests the cohesive energies of 22 transition metals missed by 0.4 eV per atom on average, and a compound carries its elements' errors in proportion.", "The states at the Fermi level are averaged over about 0.1 eV.", "A label such as Cu1 counts that element's sites, in the structure's order.", "The formation energy is relative to fcc Cu and tetragonal In."], "values": {"formation_energy_eV_per_atom": 0.018, "energy_above_hull_meV_per_atom": 39, "cohesive_energy_eV_per_atom": 3.63, "band_gap_eV": 0.0, "states_at_fermi_level_per_eV_per_atom": 0.29, "unenhanced_sommerfeld_coefficient_mJ_per_K2_per_mol_of_atoms": 0.67, "density_g_per_cm3": 9.17, "volume_Å3_per_atom": 13.05, "magnetic_order": "none", "dimensions_of_bonding": 3, "is_polar": false, "nearest_neighbours_Å": {"Cu–Cu": 2.52, "Cu–In": 2.66}, "neighbours": {"Cu1": "10 Cu (2 at 2.58, 4 at 2.59 and 4 at 2.63 Å) and 2 In at 2.68 Å [cuboctahedron]", "Cu2": "10 Cu at 2.52 to 2.84 Å and 2 In at 2.71 Å [cuboctahedron]", "Cu3": "9 Cu at 2.52 to 2.84 Å and 3 In (1 at 2.66 and 2 at 2.67 Å) [cuboctahedron]", "In": "12 Cu at 2.66 to 2.71 Å [cuboctahedron]"}, "shortest_distances_of_other_pairs_Å": {"In–In": 3.69}, "lowest_mixture_of_other_formulas": [{"formula": "Cu7In3", "space_group": "P-1", "share_of_atoms": 0.556, "formation_energy_eV_per_atom": -0.038, "structure_is_from": "the Materials Project"}, {"formula": "Cu", "share_of_atoms": 0.444}], "energy_above_that_mixture_meV_per_atom": 39}, "structure": {"cell": {"a": 8.33, "b": 3.694, "c": 5.354, "beta": 108.04}, "sites": [["Cu", "2a", 0, 0, 0], ["Cu", "4i", 0.3258, 0, 0.1516], ["Cu", "4i", 0.3349, 0, 0.6864], ["In", "2c", 0, 0, 0.5]], "relaxed_in": "r²SCAN", "before_relaxation": {"source": "a calculated one from the Alexandria database", "space_group": "C2/m", "cell": {"a": 8.227, "b": 3.872, "c": 5.345, "beta": 106.68}, "sites": [["Cu", "2a", 0, 0, 0], ["Cu", "4i", 0.3257, 0, 0.1558], ["Cu", "4i", 0.3381, 0, 0.6896], ["In", "2c", 0, 0, 0.5]]}}, "notes_on_the_results": {"notes": ["Another structure of this formula, one from Alexandria in space group P-62m, lies 5 meV per atom below the crystal, which counts as a tie, and has nearly the same volume.", "No lower state came from starting with parallel spins."]}, "run_times": {"relaxation_and_ground_state": ["The learned potential PET-MAD, first guess at the structure, which DFT may not use (6 atoms): 8 s on 4 vCPUs (AMD EPYC).", "r²SCAN single point, 5 runs (6 atoms): from 9 s (120 k-points, spin-polarised) to 34 s (1,323 k-points) on 4 vCPUs (Intel Xeon), summing to 1.7 min.", "r²SCAN relaxation, 2 runs (6 atoms): 19 s (1,323 k-points, 7 steps) and 20 s (480 k-points, 6 steps) on 16 vCPUs (Intel Xeon).", "r²SCAN single point with band energies (6 atoms, 576 k-points, bands at 761 k-points): 8 s on 16 vCPUs (Intel Xeon).", "Together these used 20 vCPU-minutes."]}}